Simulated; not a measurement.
{"step": "CH3OH* → CH2OH* + H*", "face": "Ru(10-11)", "about": "Part of a network of reactions for the thermal atomic layer deposition of Ru on itself. The slab was cut from the crystal at rev-vdW-DF2's lattice (a = 2.711, c = 4.276 Å), and is 6.5 Å thick, with its lowest 50% of atoms held. In rev-vdW-DF2 its surface energy is 10% above that of the lowest face that was tried, (0001). In rev-vdW-DF2's tests of this slab with Cl, CO and an adatom, a finer k-mesh than the energies' moved an energy of adsorption by up to 0.02 eV (1.0%), a wider cell (where the site was the same) by 0.008 eV (0.4%), and more held layers by 0.09 eV (4.8%), where the percentages are of those energies' mean size.", "method": "Plane-wave PAW DFT in our DFT code. rev-vdW-DF2 made the structures and vibrations, from starts that learned potentials proposed, and r²SCAN+rVV10, optB88-vdW and RPBE are single points on those structures. optB88-vdW is close kin to rev-vdW-DF2, so their agreement shows little, and RPBE has no dispersion, so it binds large fragments too weakly. A star marks what is adsorbed. Each fragment is alone in its cell on a clean face, where a film that grows is crowded and rough. Energies are electronic, with no zero-point energy unless they say so. The slab is Ru56, with its lowest 28 atoms held, in a cell of 0.93 nm² by 22.5 Å, with a dipole correction. Its k-mesh is 2×2 shifted for structures and 3×3 for energies, which are extrapolated from a Gaussian smearing of 0.2 eV. Each energy had a search for lower electronic states. rev-vdW-DF2's also tested for a magnet, and the other methods have spin only where it found one. Wavenumbers are with the slab held still, so by the reduced mass the stretch of a bond to one of its atoms is too low, by up to about half where that atom is much the lighter. Reactants and products are each at their lowest found, and apart, from runs that aren't among those timed here. Free molecules and solids were relaxed in rev-vdW-DF2 too, in cells and meshes of their own, and each method has one cutoff for them and the slab. Atoms count as bonded within 1.22 times the sum of their covalent radii plus 0.1 Å, and hollows of different stacking aren't told apart.", "search": "The learned potential PET-MAD began 18 scans and 40 guesses with the bonds half made, and refined the lowest, which it also tried at 24 other places. Another learned potential climbed from 32 copies of the lowest tops. DFT tried 2 of the lowest paths, and a lower one may exist. Moves between sites and conformers are taken to be faster than the step. One calculator jumped between all these structures, which is the likely cause of any warning on its trajectory's energy.", "known_errors": ["Against 15 barriers of small molecules on Ru, Rh, Ir and NiAl, derived from measurements (three are those of functionals that match molecular beams, one of them RPBE), the mean absolute error was 0.41 eV (46% of the mean size) in rev-vdW-DF2, 0.50 (55%) in r²SCAN+rVV10, 0.35 (39%) in optB88-vdW and 0.16 (18%) in RPBE. On average rev-vdW-DF2 put the 7 from the gas 0.56 eV (77%) too low, the 5 splittings on the surface 0.29 eV (31%) too low and the 3 recombinations 0.28 eV (22%) too high. In rev-vdW-DF2, 29 differences between them of over 0.2 eV (0.87 on average) were 58% off, and 86% had the right sign. So rev-vdW-DF2 missed our pass mark (0.2 eV and 25%, with differences under 50% off and 85% right in sign). RPBE met it. Trends between faces are barely tested. No measured case had a halogen, a precursor or a large ligand, or was on Mo or a silicide.", "A random 162 steps were searched again on PET-MAD alone, about three times as hard and from another seed. In rev-vdW-DF2 its top was over 0.1 eV lower (about 14% of a typical barrier) in 24, and that much higher in 11. Only 10 of the lower ones were converged saddles that lead to the products, and those were at most 0.5 eV lower.", "As a test of the program alone, VASP made r²SCAN+rVV10 single points on the same structures for 1099 steps of smaller fragments without spin. Its barriers differed from our DFT code's by a mean 0.004 eV (0.6% of their mean size), and by at most 0.03."], "outcome": "The top is a saddle that was converged on DFT's forces, with a negative curvature along its mode. DFT relaxations from its two sides gave the structures before and after it. Those could stop at 0.05 eV/Å, so either may be a shelf and no true minimum.", "top_above_the_reactants_eV": {"rev-vdW-DF2": 0.52, "r²SCAN+rVV10": 0.51, "optB88-vdW": 0.62, "RPBE": 0.74, "range": "0.23 eV, 38% of their mean size (0.11 eV without RPBE)"}, "top_above_the_free_molecule_eV": {"rev-vdW-DF2": -0.3, "r²SCAN+rVV10": -0.46, "optB88-vdW": -0.23, "RPBE": 0.51, "range": "0.97 eV, 259% of their mean size (0.23 eV without RPBE)", "signs": "differ, but only by RPBE's"}, "reaction_energy_eV": {"rev-vdW-DF2": -0.46, "r²SCAN+rVV10": -0.6, "optB88-vdW": -0.29, "RPBE": -0.1, "range": "0.50 eV, 138% of their mean size (0.31 eV without RPBE)", "signs": "agree"}, "rates": {"about": "By transition-state theory, at kT/h over the highest in free energy of the top and the two sides, with no tunnelling, diffusion or count of equivalent paths. Where two fragments meet, a constant is per site, and is to be multiplied by both coverages. The adsorbate's atoms vibrate harmonically on a rigid slab, with imaginary modes and those under 50 cm⁻¹ raised to that, which understates the entropy of what is loosely bound.", "°C": [200, 300, 400], "forward": {"rev-vdW-DF2_zero_point_change_to_the_top_eV": -0.16, "rev-vdW-DF2_prefactor_over_the_top_at_300_°C_per_s": "4.6e+11", "log10_rate_constant_per_s": {"rev-vdW-DF2": [7.8, 8.5, 9.0], "r²SCAN+rVV10": [7.9, 8.6, 9.0], "optB88-vdW": [6.7, 7.6, 8.2], "RPBE": [5.5, 6.6, 7.4], "range": [2.4, 2.0, 1.6], "range_without_RPBE": [1.2, 1.0, 0.8]}}, "backward": {"rev-vdW-DF2_zero_point_change_to_the_top_eV": 0.02, "rev-vdW-DF2_prefactor_over_the_top_at_300_°C_per_s": "2.0e+13", "log10_rate_constant_per_s": {"rev-vdW-DF2": [2.5, 4.5, 5.8], "r²SCAN+rVV10": [1.1, 3.3, 4.8], "optB88-vdW": [3.3, 5.1, 6.3], "RPBE": [4.1, 5.7, 6.9], "range": [3.0, 2.4, 2.1], "range_without_RPBE": [2.2, 1.8, 1.5]}}, "from_the_gas": {"about": "Of an ideal gas that is trapped at every collision, and then either leaves or takes this step, on 15 sites a nm².", "collisions_per_site_and_s_at_10_Pa": [14000.0, 13000.0, 12000.0], "log10_chance_per_collision": {"rev-vdW-DF2": [-0.4, -0.8, -1.2], "r²SCAN+rVV10": [0.0, -0.1, -0.3], "optB88-vdW": [-0.9, -1.4, -1.7], "RPBE": [-8.7, -7.9, -7.2], "range": [8.7, 7.8, 6.9], "range_without_RPBE": [0.9, 1.3, 1.4]}}}, "in_rev-vdW-DF2": {"apart": {"CH3OH*": "O to 1 Ru", "CH2OH*": "C to 2 Ru; H to 1 Ru; O to 1 Ru", "H*": "H to 3 Ru"}, "along_the_path": {"before": {"eV_against_the_top_on_the_structures_mesh": -0.52, "parting_C1–H3_Å": 1.1, "bonded": "O to 1 Ru"}, "top": {"eV_against_the_top_on_the_structures_mesh": 0.0, "parting_C1–H3_Å": 1.47, "bonded": "C to 1 Ru; H to 1 Ru; O to 1 Ru"}, "after": {"eV_against_the_top_on_the_structures_mesh": -0.84, "parting_C1–H3_Å": 2.77, "bonded": "C to 2 Ru; H to 2 Ru; H to 1 Ru; O to 1 Ru"}}, "at_the_top": {"bonds_to_the_slab_Å": {"C1–Ru(s)": [2.28], "H3–Ru(s)": [1.72], "O5–Ru(s)": [2.28]}, "own_bonds_Å": {"C1–H2": 1.1, "C1–H4": 1.1, "C1–O5": 1.44, "O5–H6": 0.98}, "bader_charge_e": -0.11, "bader_charges_e": {"C1": 0.29, "H2": 0.05, "H3": -0.04, "H4": 0.08, "O5": -1.04, "H6": 0.56}, "work_function_eV": {"clean": 5.2, "with_it": 4.56}, "d_band_centre_of_the_bonded_atoms_when_clean_eV": -1.37, "largest_move_of_a_slab_atom_Å": 0.09, "wavenumbers_cm-1": "928i 98 154 172 267 398 496 632 750 918 1049 1162 1295 1389 1701 2960 3025 3472", "structure_Å": "C1 0.00 0.00 2.24; H2 0.63 0.42 3.04; H3 0.96 0.55 1.27; H4 -1.05 0.24 2.45; O5 0.12 -1.43 2.20; H6 1.07 -1.67 2.25; Ru(s) -0.28 0.70 0.09; Ru(s) -0.29 -2.04 0.04"}}, "notes": ["No barrier was sought between the gas and its adsorbed state."], "run_times": ["a search for a fragment's poses with the learned potential PET-MAD (62 atoms): 132 s on 16 vCPUs (AMD EPYC).", "a search for a step's saddles with the learned potential PET-MAD (62 atoms): 553 s on 16 vCPUs (AMD EPYC).", "rev-vdW-DF2 search for a saddle and its ends in our DFT code, with the learned potential PET-MAD choosing the steps (62 atoms): 544 s on 16 vCPUs (Intel Xeon).", "rev-vdW-DF2 relaxation of a slab in our DFT code (56 atoms): 27 s on 16 vCPUs (AMD EPYC).", "rev-vdW-DF2 single point on a slab in our DFT code, with a search for lower electronic states, 3 runs (56 to 62 atoms): 19 to 241 s each on 16 vCPUs (AMD EPYC).", "r²SCAN+rVV10 single point on a slab in our DFT code, with a search for lower electronic states, 2 runs (56 to 62 atoms): 134 to 246 s each on 16 vCPUs (AMD EPYC, Intel Xeon).", "optB88-vdW single point on a slab in our DFT code, with a search for lower electronic states, 2 runs (56 to 62 atoms): 45 s each on 16 vCPUs (AMD EPYC).", "RPBE single point on a slab in our DFT code, with a search for lower electronic states, 2 runs (56 to 62 atoms): 33 to 65 s each on 16 vCPUs (AMD EPYC, Intel Xeon).", "searches for saddles and their ends with a learned potential, and not DFT (62 atoms): 14 s on one shared H100.", "rev-vdW-DF2 force constants of an adsorbate by finite differences in our DFT code (62 atoms): 339 s on 16 vCPUs (AMD EPYC)."]}